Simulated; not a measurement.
{"formula": "YAu3Zn9", "space_group": "C2/m", "property": "orbital make-up of the electronic states", "method": {"name": "r²SCAN, with Löwdin's projections of the states", "program": "our DFT code", "known_error": "In our tests on 61 crystals, our DFT code and VASP agreed within 0.05 eV on a centre and 1 point on a share nine times in ten, but another choice of orbitals often changes a share by 10 to 60% of itself, and typically moves a centre by 0.1 eV, or by 0.3 for an early metal's d and 0.7 for a metal's p."}, "notes": ["Our DFT code projects the states on free atoms' orbitals, made orthogonal by Löwdin's method, and our own script averages over energy, so counts and shares are approximate.", "A shell's centre is the mean energy of the middle 80% of its filled states, over all its element's atoms, and its marks are the means around their 10% and 90% points. Its count includes its share of the bonds, so a formally empty shell has one too.", "In our tests against measurement (in arXiv:1505.05245 and arXiv:2007.11150), r²SCAN put the d states of Zn and Cd 1.6 to 3.2 eV too high.", "Energies are from the Fermi level, and states are counted down to −12 eV, or −17 for Y 4d and Zn 3d. A shell may have gaps between its marks, so its centre is a mean and needn't be a level. Weight in a distant band can pull a mark far out, and the centre too.", "Densities of states are of both spins, and are converged to about 5%, except beside narrow peaks and in dips. Those at the Fermi level are averaged over about 0.1 eV, so beside a steep edge they take in its tail.", "The d shell of Y is wide enough to take in part of the neighbours' states, so its weight in the filled states and at the Fermi level can be too high.", "These states are calculated without spin–orbit coupling, which would split Au 5d."], "caution": "Some of these results are doubtful; see the notes after them.", "structure": {"cell": {"a": 5.419, "b": 12.537, "c": 6.789, "beta": 112.95}, "sites": [["Y", "2a", 0, 0, 0], ["Au", "2c", 0, 0, 0.5], ["Au", "4e", 0.25, 0.25, 0], ["Zn", "2d", 0, 0.5, 0.5], ["Zn", "8j", 0.0992, 0.395, 0.2157], ["Zn", "8j", 0.1881, 0.1769, 0.3593]], "relaxed_in": "r²SCAN", "starting_structure": "a calculated one from the Alexandria database"}, "values": {"filled_shells": {"Y 4d": {"electrons_per_atom": 2.7, "centre_eV": -2.13, "lower_mark_eV": -6.9, "upper_mark_eV": -0.2}, "Au 5d": {"electrons_per_atom": 9.7, "centre_eV": -5.35, "lower_mark_eV": -7.4, "upper_mark_eV": -3.7}, "Zn 3d": {"electrons_per_atom": 10.0, "centre_eV": -7.62, "lower_mark_eV": -8.2, "upper_mark_eV": -6.9}}, "states_at_the_fermi_level_per_eV_per_atom": 0.35, "mean_states_per_eV_per_atom_in_ranges_from_the_fermi_level": {"−1.5 to 0 eV": 0.37, "−0.3 to 0 eV": 0.4, "0 to 0.3 eV": 0.34, "0 to 1.5 eV": 0.26}, "shares_at_the_fermi_level_percent": {"Y 4d": 27, "Au 5d": 6, "Zn 3d": 1, "the rest": 66}, "states_at_the_fermi_level_per_eV_per_atom_of_its_element": {"Y 4d": 1.24, "Au 5d": 0.093, "Zn 3d": 0.007}}, "ground_state": {"method": "r²SCAN", "program": "our DFT code", "energy_above_hull_meV_per_atom": 61, "magnetic_order": "none"}, "notes_on_the_results": {"notes": ["Within 1.5 eV of the Fermi level the density of states, per eV and atom and averaged over about 0.1 eV, is highest (0.42) at −0.25 eV. Within 1.5 eV of the Fermi level it is lowest (0.20) at +0.80 eV.", "The rest of the states lies in shells that aren't named, such as most elements' outer s, or in no orbital, as between the atoms. At the Fermi level it is so large that the named shells are a poor description. Most metals' empty p shells aren't projected on, so their neighbours' counts and shares take in part of that weight."]}, "run_times": {"this_property": ["Our DFT code, r²SCAN single point with density of states (13 atoms, 384 k-points, 2,156-point k-mesh for the density of states): 1.7 min on 16 vCPUs (Intel Xeon)."]}}